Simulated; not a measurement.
{"formula": "ZrN", "space_group": "Fm-3m", "property": "the elastic constants, and the bulk, shear and Young's moduli", "method": {"name": "small strains, starting from the crystal as relaxed in BEEF-vdW", "program": "VASP 6.6.1", "run_in": "BEEF-vdW", "as_run": ["VASP strained the relaxed crystal, in BEEF-vdW."], "in_general": "The cell is strained slightly along each independent direction, its atoms are relaxed, and the elastic constants are read from the stresses, in the ground state's own method and magnetic order. The moduli are Hill's means for a dense polycrystal at 0 K. They say how a perfect crystal gives at first, and nothing of when it yields or breaks. Our DFT code, VASP or ABINIT gives the forces and stresses, and our own scripts fit the constants to them. Outside our DFT code they also relax the atoms, and they correct VASP's stress for its cutoff."}, "notes": ["VASP strained the relaxed crystal, in BEEF-vdW."], "values": {"bulk_modulus_in_GPa": 245, "shear_modulus_in_GPa": 144, "Young's_modulus_in_GPa": 362}, "structure": {"cell": {"a": 4.603}, "sites": [["Zr", "4a", 0, 0, 0], ["N", "4b", 0.5, 0.5, 0.5]], "relaxed_in": "BEEF-vdW", "starting_structure": "a measured one from the Crystallography Open Database"}, "notes_on_the_results": {"notes": ["Elastic constants in GPa (atoms relaxed under strains of about 2%): C₁₁ = 520, C₁₂ = 108, C₄₄ = 113.", "A polycrystal, by Hill's mean: bulk modulus 245 GPa, shear modulus 144 GPa, Young's modulus 362 GPa, Poisson's ratio 0.25."]}, "run_times": {"this_calculation": ["The learned potential PET-OMat, finite-difference Hessian to precondition DFT's relaxation, 2 runs (2 atoms): 1 s each on 4 vCPUs (Intel Xeon).", "VASP, BEEF-vdW relaxation in a fixed cell for the elastic constants, 2 runs (2 atoms, 25×25×25 k-mesh, 1 step): 2.1 to 2.3 min each on 16 vCPUs (AMD EPYC).", "Together these used 71 vCPU-minutes."]}}